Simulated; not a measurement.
{"formula": "YScCr2O8", "space_group": "F222", "property": "orbital make-up of the electronic states", "method": {"name": "r²SCAN+U (U = 1 eV on Cr), with Löwdin's projections of the states", "program": "our DFT code", "known_error": "In our tests on eleven compounds of Cr to Ni, VASP's U, which acts on other orbitals than our DFT code's, gave the d states 1 to 9 points more of the valence edge, in one made the lowest empty state another band's, and moved the d states' centre up by up to 0.4 eV and the anion's p down by up to 0.6 in the five where those were compared, while another choice of orbitals often changes a share by 10 to 60% of itself."}, "notes": ["Our DFT code projects the states on free atoms' orbitals, made orthogonal by Löwdin's method, and our own script averages over energy, so counts and shares are approximate.", "A shell's centre is the mean energy of the middle 80% of its filled states, over all its element's atoms, and its marks are the means around their 10% and 90% points. Its count includes its share of the bonds, so a formally empty shell has one too.", "What a shell has below the lowest energy that is counted, as in the 2s bands of N, O and F, is left out, so its count can be short.", "Energies are from the valence-band top, and states are counted down to −12 eV. A shell may have gaps between its marks, so its centre is a mean and needn't be a level. Weight in a distant band can pull a mark far out, and the centre too.", "The U lowers the filled states of the shell that it acts on and raises the empty ones, so these figures depend on its size.", "The shares of the highest filled and the lowest empty state are means over any states that are degenerate with them. Those within 0.3 eV can differ, since a flatter band nearby can outweigh that state.", "The rest of the states lies in shells that aren't named, such as most elements' outer s, or in no orbital, as between the atoms. Most metals' empty p shells aren't projected on, so their neighbours' counts and shares take in part of that weight.", "The d shells of Y and Sc are wide enough to take in part of the neighbours' states, so their weight in the filled states can be too high.", "The remaining notes are on the crystal's structure and ground state.", "r²SCAN+U can choose the wrong magnetic order, or give one to a crystal that really has none.", "With a U, an order of the d orbitals can distort a crystal far more than it really does."], "caution": "The crystal's structure or ground state is in some doubt; see the notes after the results.", "structure": {"cell": {"a": 6.14, "b": 9.797, "c": 9.885}, "sites": [["Y", "4a", 0, 0, 0], ["Sc", "4d", 0.25, 0.25, 0.75], ["Cr", "4b", 0, 0, 0.5], ["Cr", "4c", 0.25, 0.25, 0.25], ["O", "16k", 0.0681, 0.1561, 0.1625], ["O", "16k", 0.1722, 0.0942, 0.5969]], "relaxed_in": "r²SCAN+U (U = 1 eV on Cr)", "starting_structure": "a calculated one from the Alexandria database"}, "values": {"filled_shells": {"Y 4d": {"electrons_per_atom": 1.1, "centre_eV": -4.69, "lower_mark_eV": -6.2, "upper_mark_eV": -2.7}, "Sc 3d": {"electrons_per_atom": 1.1, "centre_eV": -4.54, "lower_mark_eV": -6.0, "upper_mark_eV": -2.4}, "Cr 3d": {"electrons_per_atom": 3.9, "centre_eV": -5.0, "lower_mark_eV": -6.3, "upper_mark_eV": -1.3}, "O 2p": {"electrons_per_atom": 4.8, "centre_eV": -4.14, "lower_mark_eV": -6.0, "upper_mark_eV": -2.4}}, "shares_within_0.3_eV_of_the_valence_band_top_percent": {"Cr 3d": 48, "O 2p": 43, "Sc 3d": 3, "Y 4d": 2, "the rest": 5}, "shares_within_0.3_eV_of_the_conduction_band_bottom_percent": {"Cr 3d": 54, "O 2p": 36, "Sc 3d": 4, "Y 4d": 2, "the rest": 4}, "shares_of_the_highest_filled_state_percent": {"O 2p": 48, "Cr 3d": 45, "Sc 3d": 1, "Y 4d": 1, "the rest": 5}, "shares_of_the_lowest_empty_state_percent": {"Cr 3d": 55, "O 2p": 32, "Sc 3d": 6, "Y 4d": 4, "the rest": 3}, "other_spins_edge_below_the_valence_band_top_eV": 2.07, "other_spins_edge_above_the_conduction_band_bottom_eV": 0.61, "top_and_bottom_have_opposite_spins": false}, "ground_state": {"method": "r²SCAN+U", "program": "our DFT code", "energy_above_hull_meV_per_atom": 64, "magnetic_order": "ferromagnetic"}, "notes_on_the_results": {"notes": ["The remaining notes are on the crystal's structure and ground state.", "The crystal's structure is within 0.1 Å of space group I-4m2.", "The crystal's relaxation began in space group I-4m2 with 12 atoms in the primitive cell, and didn't keep that symmetry.", "The electrons with a U may settle in several states, and this is the lowest that a search found in this cell.", "In our tests on oxides of tetravalent or pentavalent Cr, so narrow a gap in r²SCAN with a U was typically a quarter of HSE06's. So it may be several times too narrow, though the only one that we could set against measurement was too wide."]}, "run_times": {"this_property": ["Our DFT code, r²SCAN+U single point with density of states (12 atoms, 7×7×7 k-mesh, 12×12×12 k-mesh for the density of states, spin-polarised): 69 s on 16 vCPUs (AMD EPYC)."]}}